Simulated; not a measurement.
{"formula": "CaF2", "space_group": "Pnma", "property": "point defect", "of": {"defect": "Y on Ca's site"}, "method": {"name": "r²SCAN supercell at one k-point, searched from several starting structures in PBEsol, corrected for its size, and set against HSE06's band edges", "program": "VASP 6.6.1, with our DFT code for the band edges and the permittivity, and pydefect 0.10.1 for the correction", "known_error": "Twenty donors' levels were 0.15 eV from measured ones on average, but the seven deeper than 0.1 eV were 0.4 off and the worst 1.4; formation energies were 0.5 eV off for Schottky and Frenkel pairs, nearly all in halides, and a like calculation of neutral oxygen vacancies was 0.8 eV off."}, "notes": ["Charges from +1 to −3 were calculated, in a supercell of 72 atoms whose images lie 9.8 Å apart. There, at one mean-value k-point, away from Γ, VASP relaxed 21 defect structures with PBEsol, and then, with r²SCAN, the best at each charge that the defect held. A relaxation stops, often at its first step in the second functional, once it is predicted to gain under 4 meV more in the first or 8 meV in the second, and that gain is counted. One that runs out of steps may have up to 50 meV left. The size correction (after Kumagai and Oba) uses a static permittivity of 10.0 to 11.6 by axis.", "The remaining notes are on the crystal's structure and ground state.", "A real form can lie above another if it is made at high pressure or temperature. DFT can also misrank two forms, as r²SCAN puts rutile above anatase, and hcp Co above bcc.", "The gap of a halide in r²SCAN is typically 25 to 35% too narrow, by our tests."], "caution": "Some of these results are doubtful; see the notes after them.", "values": {"host_band_gap_eV": 10.02, "stable_charges": [1, 0, -1, -2], "transition_levels": [{"charges": "+1/0", "above_valence_band_eV": 9.17, "below_conduction_band_eV": 0.85}, {"charges": "0/-1", "above_valence_band_eV": 9.44, "below_conduction_band_eV": 0.58}, {"charges": "-1/-2", "above_valence_band_eV": 9.83, "below_conduction_band_eV": 0.19}], "formation_energy_with_fermi_level_at_valence_band_top_eV": {"+1": -7.42, "0": 1.76, "-1": 11.19, "-2": 21.02, "-3": 31.16}, "formation_energy_with_fermi_level_in_mid_gap_eV": -2.41, "growth_for_these_energies": {"favours_the_defect": "most", "chemical_potentials_from_elements_at_0_K_eV": {"Y": 0.0, "Ca": -0.67}, "in_equilibrium_with": ["elemental Y", "solid YF₃ from the Materials Project"]}, "unpaired_electrons": {"+1": 0, "0": 1, "-1": 0, "-2": 1}, "capture_of_a_carrier": {"charge_before": 0, "captures": "hole", "zero_phonon_line_eV": 9.17, "relaxation_energy_eV": 2.14, "mean_phonon_energy_meV": 41, "huang_rhys_factor": 51.9, "classical_barrier_to_nonradiative_capture_eV": 5.77, "emission_peak_if_radiative_eV": 7.03, "emission_width_at_300_K_eV": 0.86}}, "structure": {"cell": {"a": 5.927, "b": 3.563, "c": 6.972}, "sites": [["Ca", "4c", 0.2492, 0.25, 0.111], ["F", "4c", 0.3573, 0.25, 0.426], ["F", "4c", 0.479, 0.25, 0.8355]], "relaxed_in": "r²SCAN", "starting_structure": "a calculated one from the Materials Project"}, "ground_state": {"method": "r²SCAN", "program": "our DFT code", "energy_above_hull_meV_per_atom": 35, "magnetic_order": "none"}, "notes_on_the_results": {"notes": ["Aligned by the mean electrostatic potential, HSE06's valence-band top lies 1.04 eV below r²SCAN's, and its conduction-band bottom 0.25 eV above r²SCAN's, whose gap is 8.73 eV with the supercell's settings. Unless it is said below, a deep level stays put while those edges move, so its depth changes by that edge's shift.", "At a charge of +1, it has 9 F at 2.25 to 2.49 Å, where Ca had 9 F at 2.29 to 2.73 Å. At a charge of 0, with one unpaired electron and 76% of the atoms' spin on one Y, it has 8 F at 2.24 to 2.65 Å, where Ca had 9 F at 2.29 to 2.73 Å (of which 1 F is now 2.73 Å away). At a charge of −1, it has 6 F at 2.22 to 2.41 Å, where Ca had 9 F at 2.29 to 2.73 Å (of which 3 F are now 3.05 to 3.16 Å away), and lies 0.4 Å off the site. At a charge of −2, with one unpaired electron and 51% of the atoms' spin on one Y, it has 6 F at 2.28 to 2.51 Å, where Ca had 9 F at 2.29 to 2.73 Å (of which 3 F are now 3.06 to 3.30 Å away), and lies 0.5 Å off the site.", "At a charge of 0 the defect can capture a hole from the valence-band top, which frees 9.17 eV. The atoms then move, by 3.6 amu^½ Å in mass-weighted distance, and give 2.14 eV to phonons, so the emission peaks at 7.03 eV. Of that relaxation, 0.67 eV is the correction for the cell's size, mostly for the ions' polarisation beyond it. The motion and its forces are only those within the cell. By the forces that set off that motion, the phonons' mean energy is 41 meV, and so the Huang–Rhys factor is 52. That makes the band 0.70 eV wide at half its height in the cold, and 0.86 eV at 300 K. The two states' parabolas cross 5.8 eV up, which is the classical barrier to capture without light. Any error in HSE06's gap passes into these energies. Stiff modes rule the phonons' mean energy, so the Huang–Rhys factor is a lower bound. The hole is taken from its band's edge, though by this method it first traps itself in this crystal, by 1.85 eV, which would lower the zero-phonon line by as much. In our tests in GaN, this method's emission peaks were 0.15 to 0.9 eV too low.", "That near the conduction-band bottom, and at so high a charge, (−1/−2) may not lie in the gap at all, given the error of the correction for the cell's size.", "F₂ is taken as no richer than at 1000 K and 1 bar, and all else is at 0 K. With the Fermi level less than 7.42 eV above the valence-band top its energy is below zero, so it would form until it had pushed the Fermi level back.", "At a charge of −3, where it isn't stable, the last carriers may be the band's own, which only so small a cell holds near the defect. The level (−1/−2) lies inside r²SCAN's own conduction band, and would leave the gap if it moved with that edge to HSE06's. By this method, the last electron at a charge of −1 and −2 is bound hardly more deeply, if at all, than one that traps itself in the perfect crystal, which gains 0.62 eV with its self-interaction avoided. So it may belong or pass to the host, and those charges may not be stable. This Y has its usual valence at a charge of +1, so at −2 the last electrons may be trapped on the host's atoms beside it. Only the nearest neighbours are listed, so longer bonds may be left out. Where Y has a partly filled d shell, its levels are less sure, since r²SCAN misplaces such a shell. HSE06 often makes so wide a gap too narrow, by a few tenths of an eV or, in the widest, by over 2 eV, so levels may lie further from one edge or both than is given, and one just inside the true gap may be missed. The edges' error also passes into the formation energies of charged states, and of those with a shallow or localised carrier.", "The remaining notes are on the crystal's structure and ground state.", "The crystal lies 35 meV per atom above another structure of this formula, a measured one (COD 2300449) in space group Fm-3m."]}, "run_times": {"this_property": ["Our DFT code, r²SCAN single point (12 atoms, 60 k-points): 6 s on 4 vCPUs (AMD EPYC).", "Our DFT code, HSE06 single point (12 atoms, 32 k-points): 14 s on 16 vCPUs (AMD EPYC).", "Our DFT code, r²SCAN single point with band energies (12 atoms, 160 k-points, bands at 4 k-points): 9 s on 4 vCPUs (AMD EPYC).", "Our DFT code, r²SCAN DFPT Γ-point phonons, permittivity and Born charges with their ground state (12 atoms, 60 k-points, further k-points of its own for the field's response): 15 s on 16 vCPUs (AMD EPYC).", "pydefect, finite-size charge corrections, 25 runs: 2 to 3 s each on 4 vCPUs (AMD EPYC), summing to 63 s.", "Its runs, timed or not, include those on the perfect crystal, and any on an element, but not those behind its hull of competing phases."]}}